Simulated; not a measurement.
{"formula": "C18H28Cl2F10P2Pd", "space_group": "P-1", "property": "refractive index and optical absorption", "method": {"name": "r²SCAN+rVV10 by independent particles, moved to HSE06's gap, without excitons, local fields, phonons or spin–orbit coupling", "program": "dft", "known_error": "In our tests on three crystals of molecules or rare-gas atoms the refractive index was 6 to 9% too high, partly because their relaxed cells are denser than the measured ones."}, "notes": ["If this gap lies between the filled and the empty d levels of Pd, excitations within that shell can absorb light far below it.", "The onsets rest on HSE06's gap, which is too narrow in such crystals, and leave out excitons, which lower a real edge and so take back much of that error, or reverse it. In our two tests, that gap lay 0.3 and 0.4 eV above the measured edge of absorption.", "Coordinates of k are in the reciprocal axes of the conventional cell.", "The remaining notes are on the crystal's structure and ground state.", "In a crystal of molecules, the gap in r²SCAN+rVV10 was typically 35 to 45% narrower than by G₀W₀ in our tests."], "caution": "Some of these results are doubtful; see the notes after them.", "values": {"refractive_index_at_long_wavelengths": 1.65, "electronic_permittivity": 2.74, "refractive_index_at_589_nm": 1.68, "refractive_index_at_589_nm_by_polarisation": {"at 21° from b": 1.63, "at 34° from c": 1.7, "perpendicular to the bc plane": 1.72}, "birefringence_at_long_wavelengths": 0.079, "birefringence_at_589_nm": 0.091, "abbe_number": 31, "onset_of_direct_absorption_at_1_per_μm_eV": 4.42, "onset_above_band_gap_eV": 0.51, "onset_of_direct_absorption_at_10_per_μm_eV": 4.45, "direct_absorption_at_589_nm_per_μm": 0, "efficiency_of_an_ideal_solar_cell_0.5_μm_thick_by_direct_absorption_percent": 0.0}, "structure": {"cell": {"a": 8.069, "b": 8.557, "c": 9.487, "alpha": 77.54, "beta": 76.7, "gamma": 75.74}, "sites": [["Pd", "1a", 0, 0, 0], ["C", "2i", 0.0557, 0.2409, 0.6522], ["C", "2i", 0.0813, 0.6356, 0.3311], ["C", "2i", 0.1689, 0.8369, 0.6647], ["C", "2i", 0.1728, 0.5581, 0.1994], ["C", "2i", 0.2623, 0.3592, 0.8746], ["C", "2i", 0.2935, 0.9362, 0.6833], ["C", "2i", 0.3422, 0.2113, 0.7982], ["C", "2i", 0.4398, 0.8268, 0.7588], ["C", "2i", 0.4531, 0.2575, 0.6481], ["P", "2i", 0.1759, 0.1018, 0.7878], ["H", "2i", 0.062, 0.9121, 0.6127], ["H", "2i", 0.1118, 0.7743, 0.7712], ["H", "2i", 0.182, 0.3261, 0.9809], ["H", "2i", 0.1841, 0.4563, 0.8073], ["H", "2i", 0.2406, 0.7446, 0.597], ["H", "2i", 0.3495, 0.9967, 0.5752], ["H", "2i", 0.3668, 0.4086, 0.8925], ["H", "2i", 0.3744, 0.3403, 0.5719], ["H", "2i", 0.3884, 0.7708, 0.8701], ["H", "2i", 0.4231, 0.1209, 0.8686], ["H", "2i", 0.4508, 0.6797, 0.3381], ["H", "2i", 0.462, 0.1087, 0.2342], ["H", "2i", 0.5047, 0.7288, 0.6958], ["H", "2i", 0.4758, 0.8491, 0.4016], ["Cl", "2i", 0.2248, 0.973, 0.1239], ["F", "2i", 0.1126, 0.211, 0.5135], ["F", "2i", 0.1147, 0.6345, 0.0767], ["F", "2i", 0.1526, 0.4021, 0.2245], ["F", "2i", 0.1521, 0.5553, 0.4482], ["F", "2i", 0.3449, 0.5519, 0.1749]], "relaxed_in": "r²SCAN+rVV10", "starting_structure": "a measured one from the Crystallography Open Database"}, "ground_state": {"method": "r²SCAN+rVV10", "program": "dft", "energy_above_hull_meV_per_atom": 219, "magnetic_order": "none"}, "notes_on_the_results": {"notes": ["Every transition is moved up by 1.22 eV, which makes the least direct gap 3.92 eV, as in HSE06. That is also its band gap.", "The transition across r²SCAN+rVV10's least direct gap, at the zone-boundary point k = (0.5, 0, 0.5), is forbidden or nearly so: its Kane energy 2|p|²/m is under 0.01 eV. The first transition at that point whose mean Kane energy is 1 eV or more lies 1.88 eV higher.", "Direct absorption that is under 1 per μm, but can still matter in a thick piece, begins at the least direct gap of 3.92 eV.", "Some polarisation reaches 1 per μm at 4.22 eV, but from 4.26 to 4.41 eV none does, and only at 6.01 eV do they all. The first polarisation lies at 41° from c and the last at 52° from b, 34° apart. In between, the strongest absorption falls back to 0.00 per μm, at 4.71 eV.", "Up to 11 eV, the mean ε₂, smoothed by 0.1 eV, has peaks of 1.8 at 4.5 eV, 0.52 at 5.0 eV, 3.2 at 6.0 eV and 1.2 at 7.1 eV.", "A weaker band lies below the main absorption, and the onset at 1 per μm may be either's.", "The remaining notes are on the crystal's structure and ground state.", "Its volume ends 5% smaller than in the measured structure from which it began. The calculation leaves out thermal and zero-point expansion."]}, "run_times": {"this_property": ["HSE06 single point with band energies (61 atoms, 18 k-points, bands at 6 k-points): 25 s on 32 vCPUs (AMD EPYC).", "r²SCAN+rVV10 single point with independent-particle optics (61 atoms, 36 k-points, 259 bands, k·p interpolation between the k-points): 54 s on 16 vCPUs (AMD EPYC).", "r²SCAN+rVV10 single point with independent-particle optics (61 atoms, 36 k-points, 1 k-point for the optics, 91 empty bands): 44 s on 16 vCPUs (Intel Xeon).", "Together these used 39 vCPU-minutes."]}}